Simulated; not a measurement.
{"formula": "Y2Zr2O5Se2", "space_group": "I4/mmm", "property": "infrared spectrum", "method": {"name": "r²SCAN, from the harmonic vibrations at Γ and the Born charges", "program": "dft", "known_error": "In our tests of r²SCAN on 200 measured infrared and Raman lines of 41 crystals, half of the frequencies were within 1.6% and nine in ten within 7%, soft ones worst, but no intensity was compared with a measurement."}, "notes": ["By symmetry, the optical modes are 4A1g + B1g + 5Eg, seen in Raman spectra alone; 4A2u + 5Eu, seen in infrared spectra alone; and B2u, seen in neither.", "Only a few kinds of bond are examined in naming a mode's motion, so it may also stretch others.", "The lines are at their harmonic, transverse frequencies. Stability away from Γ wasn't calculated. Intensities are areas, averaged over directions and for a mole of the formula as it's written. A relative one has the largest as 100, and is null where symmetry forbids the line. Brackets give the direction of the field that is absorbed. Only the main shares of the kinetic energy are given.", "The remaining notes are on the crystal's structure and ground state.", "The gap in r²SCAN is typically 20 to 30% too narrow, by our tests."], "caution": "Some of these results are doubtful; see the notes after them.", "structure": {"cell": {"a": 3.957, "c": 24.482}, "sites": [["Y", "4e", 0, 0, 0.3334], ["Zr", "4e", 0, 0, 0.08], ["O", "2a", 0, 0, 0], ["O", "8g", 0, 0.5, 0.1044], ["Se", "4e", 0, 0, 0.2069]], "relaxed_in": "r²SCAN", "starting_structure": "a calculated one from the Alexandria database"}, "values": {"infrared_active_lines": 9, "strongest_line_cm-1": 563, "its_intensity_km_per_mol": 4068, "total_intensity_km_per_mol": 13799, "highest_polar_longitudinal_frequency_cm-1": 940, "lines": [{"frequency_cm-1": 59, "symmetry": "Eg", "relative_intensity": null, "raman_active": true, "kinetic_energy": "Zr 37%, Y 35%"}, {"frequency_cm-1": 109, "symmetry": "Eu (⊥ c)", "relative_intensity": 0, "raman_active": false, "kinetic_energy": "Se 40%, Zr 36%, O 17%"}, {"frequency_cm-1": 126, "symmetry": "A1g", "relative_intensity": null, "raman_active": true, "kinetic_energy": "Y 57%, Se 33%"}, {"frequency_cm-1": 127, "symmetry": "Eg", "relative_intensity": null, "raman_active": true, "kinetic_energy": "Zr 35%, Se 30%, Y 23%"}, {"frequency_cm-1": 148, "symmetry": "A2u (∥ c)", "relative_intensity": 6, "raman_active": false, "kinetic_energy": "Se 56%, Zr 41%"}, {"frequency_cm-1": 161, "symmetry": "Eu (⊥ c)", "relative_intensity": 22, "raman_active": false, "kinetic_energy": "Y 55%, Se 32%"}, {"frequency_cm-1": 173, "symmetry": "Eg", "relative_intensity": null, "raman_active": true, "kinetic_energy": "Se 56%, Y 41%"}, {"frequency_cm-1": 174, "symmetry": "Eu (⊥ c)", "relative_intensity": 4, "raman_active": false, "kinetic_energy": "O 85%"}, {"frequency_cm-1": 196, "symmetry": "A2u (∥ c)", "relative_intensity": 10, "raman_active": false, "kinetic_energy": "Y 70%"}, {"frequency_cm-1": 197, "symmetry": "A1g", "relative_intensity": null, "raman_active": true, "kinetic_energy": "Se 67%, Y 30%"}, {"frequency_cm-1": 245, "symmetry": "Eg", "relative_intensity": null, "raman_active": true, "kinetic_energy": "O 78%, Zr 22%"}, {"frequency_cm-1": 249, "symmetry": "Eu (⊥ c)", "relative_intensity": 71, "raman_active": false, "kinetic_energy": "O 76%, Zr 23%"}, {"frequency_cm-1": 283, "symmetry": "A1g", "relative_intensity": null, "raman_active": true, "kinetic_energy": "Zr 71%, O 19%"}, {"frequency_cm-1": 300, "symmetry": "B2u", "relative_intensity": null, "raman_active": false, "kinetic_energy": "O 100%"}, {"frequency_cm-1": 303, "symmetry": "B1g", "relative_intensity": null, "raman_active": true, "kinetic_energy": "O 100%"}, {"frequency_cm-1": 409, "symmetry": "A2u (∥ c)", "relative_intensity": 46, "raman_active": false, "kinetic_energy": "O 85%"}, {"frequency_cm-1": 521, "symmetry": "A1g", "relative_intensity": null, "raman_active": true, "kinetic_energy": "O 73%, Zr 25%"}, {"frequency_cm-1": 563, "symmetry": "Eu (⊥ c)", "relative_intensity": 100, "raman_active": false, "kinetic_energy": "O 95%", "motion": "stretches Zr–O"}, {"frequency_cm-1": 564, "symmetry": "Eg", "relative_intensity": null, "raman_active": true, "kinetic_energy": "O 95%", "motion": "stretches Zr–O"}, {"frequency_cm-1": 825, "symmetry": "A2u (∥ c)", "relative_intensity": 81, "raman_active": false, "kinetic_energy": "O 94%", "motion": "stretches Zr–O"}]}, "ground_state": {"method": "r²SCAN", "program": "dft", "energy_above_hull_meV_per_atom": 43, "magnetic_order": "none"}, "notes_on_the_results": {"notes": ["The second strongest line, at 825 cm⁻¹, is 81% as strong as the strongest, so a small error could make them change places.", "The Born charges, as means over directions and each element's atoms, are 3.65 for Y, 5.80 for Zr, −2.89 for O and −2.21 for Se. A line's dipole needn't follow from the mean Born charges, since their principal values run from −7.48 to −0.94 for O."]}, "run_times": {"this_property": ["r²SCAN DFPT Γ-point phonons, permittivity and Born charges with their ground state (11 atoms, 100 k-points, further k-points of its own for the field's response): 29 s on 16 vCPUs (AMD EPYC)."]}}